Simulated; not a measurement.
{"formula": "AgGaCl4", "space_group": "P-42c", "property": "relaxed structure and formation energy", "method": {"name": "r²SCAN+rVV10", "program": "dft"}, "notes": ["The hull is built from a list of measured and predicted phases of these elements, in the same method. Most of those were relaxed by a learned potential and then loosely by DFT, which in a few left the potential's cell as it was.", "In our tests the cohesive energies of 22 transition metals missed by 0.4 eV per atom on average, and a compound carries its elements' errors in proportion.", "The formation energy is relative to fcc Ag, α-Ga and Cl₂ molecules.", "r²SCAN+rVV10 puts Cu's and Ag's filled d levels too high, so such a compound's gap is typically 1 to 2 eV too narrow, and can close."], "structure": {"cell": {"a": 5.471, "c": 11.029}, "sites": [["Ag", "2e", 0, 0, 0], ["Ga", "2b", 0.5, 0, 0.25], ["Cl", "8n", 0.2479, 0.282, 0.6378]], "relaxed_in": "r²SCAN+rVV10", "before_relaxation": {"source": "a guess, made by putting other elements into another crystal's structure, and relaxing or resizing it with learned potentials", "space_group": "P-42c", "cell": {"a": 5.786, "c": 10.739}, "sites": [["Ag", "2e", 0, 0, 0], ["Ga", "2b", 0.5, 0, 0.25], ["Cl", "8n", 0.2321, 0.2894, 0.6352]]}}, "values": {"formation_energy_eV_per_atom": -1.149, "energy_above_hull_meV_per_atom": 25, "cohesive_energy_eV_per_atom": 3.06, "band_gap_eV": 3.54, "gap_is_direct": true, "least_direct_gap_eV": 3.54, "density_g_per_cm3": 3.21, "volume_Å3_per_atom": 27.51, "magnetic_order": "none", "dimensions_of_bonding": 3, "is_polar": false, "nearest_neighbours_Å": {"Ga–Cl": 2.19, "Ag–Cl": 2.56}, "neighbours": {"Ag": "4 Cl at 2.56 Å [AgCl₄ tetrahedron]", "Ga": "4 Cl at 2.19 Å [GaCl₄ tetrahedron, angles 103 to 114°]", "Cl": "1 Ga at 2.19 Å and 1 Ag at 2.56 Å (Ga–Cl–Ag 110°)"}, "shortest_distances_of_other_pairs_Å": {"Ag–Ga": 3.88}, "lowest_mixture_of_other_formulas": [{"formula": "GaCl3", "space_group": "P2_1/c", "share_of_atoms": 0.667, "formation_energy_eV_per_atom": -1.366, "structure_is_by_analogy": true}, {"formula": "AgCl", "space_group": "Fm-3m", "share_of_atoms": 0.333, "formation_energy_eV_per_atom": -0.673, "structure_is_from": "the Materials Project"}], "energy_above_that_mixture_meV_per_atom": -14}, "notes_on_the_results": {"notes": ["DFT reaches this structure both by itself and after a learned potential has taken the relaxation's first steps. No distortion of lower symmetry was looked for, except any that an order of spins or orbitals brings, so the crystal may be unstable against one.", "Through its 4 Cl, Ag shares corners with 4 Ga. Through its 4 Cl, Ga shares corners with 4 Ag.", "The crystal lies 25 meV per atom above another structure of this formula, one built by analogy with a form of LiGaCl₄, in space group P2_1/c. That structure has a formation energy of −1.174 eV per atom and 25.2 Å³ per atom, and is listed with 24 atoms in its primitive cell. On its own mesh of k-points, that structure's gap is 3.4 eV in r²SCAN+rVV10.", "The GaCl₃ in the mixture lies 5 meV per atom below a measured form, which is in space group C2/m (COD 8103997).", "No moments survive from a start with parallel spins.", "The band gap is direct, at Γ. The valence bands are as high at A, to within 0.01 eV."], "on_the_method": {"known_error": "On compounds with a large volume per atom in our tests, it missed measured formation enthalpies by 0.06 eV per atom and volumes by 1.7% on average. Its competing phases and elements may have used any of our builds. Put on one zero, their energies agreed within 0.13 meV per atom in nine of ten, but about one magnetic run in fifty ended in another state."}}, "run_times": {"relaxation_and_ground_state": ["The learned potential PET-MAD, first guess at the structure, which DFT may not use (12 atoms): 14 s on 4 vCPUs (AMD EPYC).", "r²SCAN+rVV10 single point, 3 runs (12 atoms): from 20 s (128 k-points) to 40 s (36 k-points, spin-polarised) on 4 vCPUs (Intel Xeon), summing to 94 s.", "r²SCAN+rVV10 relaxation, 3 runs (12 atoms): from 15 s (32 k-points, 2 steps) to 31 s (36 k-points, 7 steps) on 4 vCPUs (Intel Xeon), summing to 67 s.", "r²SCAN+rVV10 single point with band energies (12 atoms, 32 k-points, bands at 43 k-points): 9 s on 16 vCPUs (Intel Xeon).", "r²SCAN+rVV10 single point with band energies (12 atoms, 32 k-points, bands at 13 k-points): 23 s on 4 vCPUs (Intel Xeon).", "Together these used 16 vCPU-minutes."]}}